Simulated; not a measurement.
{"formula": "Eu3S4", "space_group": "I-43d", "property": "relaxed structure and ground state", "method": {"name": "revPBE+D3", "program": "dft", "in_general": "The crystal is relaxed with density functional theory in a plane-wave PAW code, using revPBE+D3, with spin. That is revPBE, a GGA functional, with the D3(BJ) correction for dispersion forces. DFT starts from a learned potential's guess (PET-MAD or PET-OMat) where that lies near the starting structure, and from the starting structure too where the guess goes far. A few collinear magnetic orders are tried wherever a moment survives, and the relaxation keeps the starting symmetry unless such an order lowers it. All this is at 0 K, for perfectly ordered crystals, without zero-point energy, spin–orbit coupling or a Hubbard U.", "caveats": ["The ground state's runs didn't search the filling of the open d or f shell, so a state of lower energy, perhaps with a gap, may have been missed."]}, "notes": ["Eu's 4f electrons are in the valence. Functionals often place such levels poorly, and we haven't tested revPBE+D3 on them."], "values": {"volume_Å3_per_atom": 21.32, "density_g_per_cm3": 6.5, "formation_energy_eV_per_atom": -2.136, "band_gap_eV": 0.0, "magnetic_order": "ferromagnetic", "net_spin_moment_μB_per_formula_unit": 19.0, "largest_atomic_spin_moment_μB": 6.42}, "structure": {"cell": {"a": 8.42}, "sites": [["Eu", "12a", 0.375, 0, 0.25], ["S", "16c", 0.0737, 0.0737, 0.0737]], "relaxed_in": "revPBE+D3", "starting_structure": "a measured one from the Crystallography Open Database", "before_relaxation": {"space_group": "I-43d", "cell": {"a": 8.527}, "sites": [["Eu", "12a", 0.375, 0, 0.25], ["S", "16c", 0.0721, 0.0721, 0.0721]]}}, "measured": ["Measured at an unlisted temperature: a = 8.527 Å (Palazzi and Jaulmes, Materials Research Bulletin 13, 1153, 1978; COD 1525042). The relaxed volume is 3.7% smaller. In the measured cell, the relaxed fractional coordinates put every atom within 0.03 Å of its measured place."], "notes_on_the_results": {"notes": ["Relaxed Eu₃S₄: space group I-43d, 14 atoms in the primitive cell, 21.32 Å³ per atom, 6.50 g/cm³", "Neighbours: Eu has 8 S (4 at 2.83 and 4 at 3.00 Å). S has 6 Eu (3 at 2.83 and 3 at 3.00 Å). The shortest Eu–Eu distance is 3.94 Å.", "Formation energy: −2.136 eV per atom, from bcc Eu (space group Im-3m, antiferromagnetic in revPBE+D3) and orthorhombic S₈ (space group Fddd).", "Magnetism: ferromagnetic, with a net moment of 19.00 μB per formula unit (μ₀M = 1.484 T). The pairs that S bridges at over 140° are Eu–S–Eu at 5.76 Å (163°). The moments within atomic spheres, whose radii are about 0.4 of each atom's shortest bond and so grow with it, are Eu 6.42, S −0.16 μB.", "This is the lowest state found from 13 collinear starts. On the structure relaxed from parallel spins, rougher runs with fewer k-points give the states these energies in meV per Eu, by the share of Eu–Eu pairs that are opposed: parallel, 0; half at 3.94 Å, half at 4.71 Å and half at 5.76 Å, +59; 2/3 at 3.94 Å, none at 4.71 Å and 2/3 at 5.76 Å, +60; half at 3.94 Å, all at 4.71 Å and half at 5.76 Å, +60. With each relaxed and with the full k-points, the best other state lies 58 meV per Eu higher. The list leaves out further states, from +63 up.", "Band gap (revPBE+D3): none, so it is a metal. The density of states at the Fermi level, averaged over about 0.1 eV, is 1.43 per eV per atom. Its spin polarisation is 100%, in favour of the majority spin. It is a half-metal: the minority spin has a gap of 2.79 eV, with the Fermi level 0.58 eV above the gap's lower edge."]}, "run_times": {"this_calculation": ["revPBE+D3 single point, 12 runs (14 atoms, spin-polarised): from 7 s (3×3×3 k-mesh) to 28 s (7×7×7 k-mesh) on 4 vCPUs (AMD EPYC), summing to 2.8 min.", "revPBE+D3 single point, 7 runs (spin-polarised): from 8 s (14 atoms, 4×4×4 k-mesh, light settings) to 60 s (28 atoms, 108 k-points, light settings) on 16 vCPUs, summing to 3.1 min.", "revPBE+D3 relaxation, 2 runs (5×5×5 k-mesh, spin-polarised): 12 s (14 atoms, 5 steps) and 1.8 min (28 atoms, 4 steps) on 16 vCPUs.", "revPBE+D3 single point with band energies, 2 runs (14 atoms, 7×7×7 k-mesh, bands at 47 k-points, spin-polarised): 22 to 24 s each on 16 vCPUs (Intel Xeon).", "revPBE+D3 single point with band energies (14 atoms, 7×7×7 k-mesh, bands at 9 k-points, spin-polarised): 25 s on 4 vCPUs (AMD EPYC).", "s-dftd3, D3 dispersion energies at several volumes (14 atoms): 1 s on 4 vCPUs (AMD EPYC).", "Together these used 1.8 vCPU-hours."]}}